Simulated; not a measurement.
{"formula": "Sr4Bi2O", "space_group": "I4/mmm", "property": "a calculation that gave no result", "of": {"calculation": "the electrons' response", "settings": {"functional": "hse06"}}, "method": {"name": "the electrons' response in HSE06, for the crystal as relaxed in r²SCAN+rVV10", "program": "dft"}, "notes": ["The remaining notes are on the crystal's structure and ground state.", "Without spin–orbit coupling, the gap in r²SCAN+rVV10 of a compound of Pb, Bi or Po can be far wider than the real one, as it is in PbTe and Bi₂Te₃.", "With spin–orbit coupling a gap in r²SCAN+rVV10 is usually too narrow, so it needn't be nearer the real one than the gap without."], "structure": {"cell": {"a": 5, "c": 17.447}, "sites": [["Sr", "4c", 0, 0.5, 0], ["Sr", "4e", 0, 0, 0.1669], ["Bi", "4e", 0, 0, 0.361], ["O", "2a", 0, 0, 0]], "relaxed_in": "r²SCAN+rVV10", "starting_structure": "a calculated one from the Open Quantum Materials Database"}, "ground_state": {"method": "r²SCAN+rVV10", "program": "dft", "energy_above_hull_meV_per_atom": 0, "magnetic_order": "none"}, "notes_on_the_results": {"notes": ["It was stopped before it finished."]}, "run_times": {"this_calculation": ["HSE06 single point (7 atoms, 36 k-points): 19 s on 16 vCPUs (AMD EPYC).", "HSE06 DFPT permittivity and Born charges with their ground state (7 atoms, 36 k-points): 5.8 min on 16 vCPUs (AMD EPYC).", "HSE06 DFPT permittivity and Born charges with their ground state, unfinished (7 atoms, 147 k-points): 5.0 h on 16 vCPUs (AMD EPYC).", "Together these used 82 vCPU-hours."]}}